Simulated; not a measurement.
{"subject": "A step of wet etching: the Sn–O bond of Sn(OH)F₂–OSn(OH)₃, attacked in water by HF with H₃O⁺, with 3 further water molecules", "context": "The cluster is a free molecule that stands for one site of SnO₂, with no lattice to hold it. A metal starts with at most four neighbours here, fewer than it has in many solids, and so may react far more easily than its film. Its levels include its uptake of water, which is taken to be fast, so they aren't like for like with a nonmetal's. It can take up only the case's own few waters, which it shares with any second metal, so it may still have too few. The etchant is met in acidified HF. Clusters and etchants are crossed systematically, so this needn't be a workable etch, and one step's rate isn't a film's etch rate.", "cluster_smiles": "[OH][Sn]([OH])([OH])[O:2][Sn:1]([OH])([F])[F]", "etchant_smiles": "[FH:3].[OH3+]", "numbered_atoms": "1 is the centre, 2 leaves it, and 3 or an atom like it attacks. Protons on N, O, S and halogens are free to move, so the names are of the starting forms.", "total_charge": 1, "method": {"search": "A learned potential (OrbMol-v2), with a correction for the solvent that we fitted to DFT, searched at random for the complexes, intermediates and saddles, with protons passing directly or by way of the other molecules. It kept only paths on which the named etchant breaks the named bond, though a water may bind the centre too, and which leave the cluster's other bonds whole. So an attack by another of the molecules, on another bond or on a capping group may be faster. It also left out structures with a further bridge to a metal, which can be much lower. Most of that search ran on a quicker network that we taught to copy the potential, which then refined the lowest. A second search tried more of the waters on each metal, and other ways of sharing them and their protons, at the minima and saddles of the likelier paths, and a third did so again at those that then seemed to decide the barrier. DFT converged those that seemed clearly lower, and ωB97M-V chose among them. B3LYP-D4 binds each of a metal's ligands about 10 kJ/mol more weakly than ωB97M-V. That, and its liking for H₃O⁺, were then allowed for in choosing those forms, the paths and the side wells. All structures are closed shells, so no path by way of radicals, or of the solid's own electrons and holes, was searched.", "structures_and_vibrations": "B3LYP-D4 in PySCF, in a C-PCM continuum of water with SMD's radii (but at least 2 Å for metals), then converged the lowest candidates, followed each saddle downhill to both its ends by relaxations in short steps, and gave the vibrations, by differences of its forces. Its basis is def2-SVP on H to F, and def2-TZVP on heavier atoms without the main groups' f functions, with diffuse functions on N, chalcogens and halogens. Every structure, vibration and energy here is from DFT or beyond. ", "energies": "Final energies are single points by PySCF, in the def2-TZVPD basis with density fitting, in SMD's continuum of water at 25 °C, with SMD18's radii for Br and I and at least 2 Å for each metal. Elements past Kr have def2's scalar-relativistic core potentials, and there is no other relativity, no spin–orbit coupling and no counterpoise correction. The second continuum is C-PCM, with 1.2 times the van der Waals radii (1.32 Å for H, and at least 2.4 Å for metals) and no surface tensions. The values in a vacuum are on the same structures. There most ions with two or more negative charges don't bind their last electrons, which only the basis holds in. CCSD(T) is a composite estimate of its basis limit in a vacuum, with ωB97M-V's solvation energy added: Hartree–Fock in quadruple zeta, MP2's correlation extrapolated from triple and quadruple zeta (both by PySCF), and Psi4's DLPNO-CCSD(T) less its local MP2 in triple zeta, with its normal cut-offs, but for a tight one on pairs and looser ones on triples. The bases are jun-cc-pV(n+d)Z for H, B to F and Al to Cl, cc-pwCVnZ for the d block, and aug-cc-pwCVnZ less its highest diffuse shell for the heavier p block, with core potentials from Cu on. The d block's outer cores and the heavier p block's d shells are correlated, and other cores are frozen. On 14 small reactions of ours, the local approximation was 0.014 eV (0.6% of their mean size) from canonical CCSD(T) on average, and at most 0.04 eV (3%), and bound every complex a little too weakly.", "charges_and_bond_orders": "Charges, Wiberg's bond orders (both in intrinsic atomic orbitals) and frontier levels are ωB97M-V's in SMD. Atoms are numbered by their lines in that point's own structure, and angles are in degrees.", "free_energies": "A free energy adds to each method's energy the zero-point and thermal terms of a rigid rotor and harmonic oscillator, with Grimme's free-rotor entropy for soft modes, at 1 mol/L. Each state is the lowest arrangement that was found for it, with no symmetry number or entropy of conformers, so values are for one bond. Changes of conformer and of hydrogen bonds, the moves of protons away from an intermediate's centre or within the reactants' and products' complexes, and a metal's uptake of water are all taken to be fast.", "barriers_and_rates": "The barrier is the largest rise in free energy along the path, from the separate reactants, their complex, or any intermediate that is reached before that rise's top. B3LYP-D4, with estimated thermal terms, judges which minima off the path are so reached. But where such a minimum seemed deep enough to raise the barrier, and its way in lay within about 30 kJ/mol of that top, ωB97M-V at 25 °C settles it for all methods. Every method's barrier is along the path that is lowest by ωB97M-V, which needn't be its own lowest. Rates are Eyring's, with no tunnelling or recrossing. The continuum is that of pure water at 25 °C at every temperature, which is a rough stand-in for a hot or concentrated bath, and its own entropy is counted in the energy. Bringing molecules together costs a gas's entropy here, so a barrier from the separate reactants probably grows too fast with temperature, by roughly 15 kJ/mol in 100 K, and these rates give no reliable activation energy."}, "known_errors": "These calculations missed their check against measurements, in every method. On 31 measured rates of molecules in water, ωB97M-V's barriers are 13 kJ/mol (17%) off on average, which is over a hundredfold in rate. It orders 49 of 53 clearly different pairs of molecules' rates rightly, but its differences are about as far off as the measured ones are large. Against 19 etch rates of Si, Ge and their compounds, each taken as one site's barrier, it's 27 kJ/mol (30%) off, and orders only 16 of 21 clear pairs rightly, so it doesn't predict selectivities. Its 22 activation energies are 30 kJ/mol (51%) too low on average. No molecule tested an oxidation, fluoride's attack on Si, or any bond of Si or Ge but Si–O, and nothing tested HfO₂, ZrO₂, a low-k film or any III–V compound but AlN. For metals, ωB97M-V's barriers are 15 kJ/mol (29%) too low on average for eight exchanges on dissolved Al and Ga. Against nine etch rates of metals' oxides they are 44 (54%) too low, and order only 8 of 14 clear pairs rightly. In our own tests, three new searches in place of the one, with an earlier and less thorough way of following them up, moved 102 barriers by 4 kJ/mol (6%) on average, 13 of them by over 10, and by at most 26. Converging and vibrating the structures again in a triple-zeta basis on every atom moved 21 smaller cases' barriers by 1.2 kJ/mol (1.4%) on average, and by at most 4. The forces leave out the grid's response. Adding it, on a finer grid, moved 34 structures' free energies by 0.3 kJ/mol on average (0.4% of a typical barrier), and by at most 3.", "separate_reactants": {"about": "The zero of every level is the cluster alone at 1 mol/L, and the etchant together with its waters at 1 mol/L, each in the continuum. That leaves out the coming together of HF and H₃O⁺ from a dilute bath, whose free energy is +21 kJ/mol by ωB97M-V at 1 mol/L, from three waters round each. Its metal has taken up no more water there, so the other levels include any that it then binds.", "cluster": {"centre": "Sn6", "centre's_charge": 2.15, "centre's_neighbours": [{"atoms": "Sn6–O5", "group": "O(Sn), which leaves", "length_ang": 1.95, "bond_order": 0.75, "charge": -1.01, "hydrogen_bonds_accepted": 0}, {"atoms": "Sn6–O7", "group": "OH", "length_ang": 1.96, "bond_order": 0.76, "charge": -0.9, "hydrogen_bonds_accepted": 0, "angle_from_the_leaving_atom": 114}, {"atoms": "Sn6–F8", "group": "F", "length_ang": 1.946, "bond_order": 0.57, "charge": -0.62, "hydrogen_bonds_accepted": 0, "angle_from_the_leaving_atom": 110}, {"atoms": "Sn6–F9", "group": "F", "length_ang": 1.945, "bond_order": 0.58, "charge": -0.62, "hydrogen_bonds_accepted": 0, "angle_from_the_leaving_atom": 110}], "highest_filled_eV": -11.677, "lowest_empty_eV": -0.953}, "etchant_with_its_waters": {"molecules": "HF + H₃O⁺ + 3 H₂O", "highest_filled_eV": -12.274, "imaginary_modes_counted_as_real_per_cm": ["30i"]}}, "mechanism": "binding first: the metal takes a new group, beside its waters or in place of one, and the bond breaks afterwards", "lowest_path_found": [{"point": "the reactants' complex", "molecules": "Sn₂H₁₄O₉F₂²⁺ + F⁻", "free_energy_at_25_C_kJ_per_mol": {"ωB97M-V": -157.9, "PBE0-D3(BJ)": -133.5, "r²SCAN-D4": -162.3, "LC-ωPBE-D3(BJ)": -154.8, "ωB97M-V in C-PCM": -161.4}, "energy_without_thermal_terms_by_ωB97M-V_kJ_per_mol": -238.6, "centre": "Sn6", "centre's_charge": 2.08, "centre's_neighbours": [{"atoms": "Sn6–O5", "group": "OH(Sn), which leaves", "length_ang": 2.113, "bond_order": 0.4, "charge": -0.84, "hydrogen_bonds_accepted": 0}, {"atoms": "Sn6–O7", "group": "OH₂", "length_ang": 2.162, "bond_order": 0.37, "charge": -0.71, "hydrogen_bonds_accepted": 0, "angle_from_the_leaving_atom": 85}, {"atoms": "Sn6–F8", "group": "F", "length_ang": 1.981, "bond_order": 0.51, "charge": -0.65, "hydrogen_bonds_accepted": 0, "angle_from_the_leaving_atom": 87}, {"atoms": "Sn6–F9", "group": "F", "length_ang": 1.981, "bond_order": 0.52, "charge": -0.65, "hydrogen_bonds_accepted": 0, "angle_from_the_leaving_atom": 175}, {"atoms": "Sn6–O11", "group": "OH₂", "length_ang": 2.118, "bond_order": 0.42, "charge": -0.74, "hydrogen_bonds_accepted": 0, "angle_from_the_leaving_atom": 86}, {"atoms": "Sn6–O12", "group": "OH", "length_ang": 2.028, "bond_order": 0.55, "charge": -0.86, "hydrogen_bonds_accepted": 1, "angle_from_the_leaving_atom": 91}]}, {"point": "saddle 1", "what": "Between the two ends of its descents, Sn6–F10 forms and H23 moves from F10 to O12.", "unstable_mode_per_cm": "7, which isn't imaginary", "that_mode_mostly_changes": ["Sn6–F10"], "free_energy_at_25_C_kJ_per_mol": {"ωB97M-V": -112.0, "PBE0-D3(BJ)": -89.8, "r²SCAN-D4": -110.5, "LC-ωPBE-D3(BJ)": -107.0, "ωB97M-V in C-PCM": -114.8}, "energy_without_thermal_terms_by_ωB97M-V_kJ_per_mol": -192.0, "centre": "Sn6", "centre's_charge": 2.09, "centre's_neighbours": [{"atoms": "Sn6–O5", "group": "OH(Sn), which leaves", "length_ang": 2.12, "bond_order": 0.41, "charge": -0.85, "hydrogen_bonds_accepted": 0}, {"atoms": "Sn6–O7", "group": "OH", "length_ang": 1.985, "bond_order": 0.66, "charge": -0.87, "hydrogen_bonds_accepted": 1, "angle_from_the_leaving_atom": 87}, {"atoms": "Sn6–F8", "group": "F", "length_ang": 1.994, "bond_order": 0.5, "charge": -0.66, "hydrogen_bonds_accepted": 0, "angle_from_the_leaving_atom": 177}, {"atoms": "Sn6–F9", "group": "F", "length_ang": 1.965, "bond_order": 0.53, "charge": -0.64, "hydrogen_bonds_accepted": 0, "angle_from_the_leaving_atom": 89}, {"atoms": "Sn6–F10", "group": "FH", "length_ang": 3.362, "bond_order": 0, "charge": -0.57, "hydrogen_bonds_accepted": 0, "angle_from_the_leaving_atom": 91}, {"atoms": "Sn6–O11", "group": "OH", "length_ang": 1.998, "bond_order": 0.63, "charge": -0.85, "hydrogen_bonds_accepted": 1, "angle_from_the_leaving_atom": 84}], "other_changing_bonds": [{"atoms": "F10–H23", "length_ang": 0.997, "bond_order": 0.58}, {"atoms": "O12–H23", "length_ang": 1.451, "bond_order": 0.23}]}, {"point": "intermediate 1", "what": "an intermediate with the bond whole, and a new group other than water on the metal", "molecules": "Sn₂H₁₂O₈F₃⁺ + H₂O", "free_energy_at_25_C_kJ_per_mol": {"ωB97M-V": -187.8, "PBE0-D3(BJ)": -159.3, "r²SCAN-D4": -188.2, "LC-ωPBE-D3(BJ)": -181.8, "ωB97M-V in C-PCM": -192.9}, "energy_without_thermal_terms_by_ωB97M-V_kJ_per_mol": -271.5, "centre": "Sn6", "centre's_charge": 2.1, "centre's_neighbours": [{"atoms": "Sn6–O5", "group": "OH(Sn), which leaves", "length_ang": 2.121, "bond_order": 0.4, "charge": -0.84, "hydrogen_bonds_accepted": 0}, {"atoms": "Sn6–O7", "group": "OH", "length_ang": 2.032, "bond_order": 0.55, "charge": -0.86, "hydrogen_bonds_accepted": 1, "angle_from_the_leaving_atom": 89}, {"atoms": "Sn6–F8", "group": "F", "length_ang": 1.985, "bond_order": 0.51, "charge": -0.66, "hydrogen_bonds_accepted": 0, "angle_from_the_leaving_atom": 176}, {"atoms": "Sn6–F9", "group": "F", "length_ang": 1.984, "bond_order": 0.5, "charge": -0.66, "hydrogen_bonds_accepted": 0, "angle_from_the_leaving_atom": 87}, {"atoms": "Sn6–F10", "group": "F", "length_ang": 2.008, "bond_order": 0.46, "charge": -0.64, "hydrogen_bonds_accepted": 1, "angle_from_the_leaving_atom": 87}, {"atoms": "Sn6–O11", "group": "OH₂", "length_ang": 2.171, "bond_order": 0.36, "charge": -0.72, "hydrogen_bonds_accepted": 0, "angle_from_the_leaving_atom": 85}]}, {"point": "saddle 2", "what": "Between the two ends of its descents, Sn6–O5 breaks.", "unstable_mode_per_cm": "76i", "that_mode_mostly_changes": ["O5–Sn6"], "free_energy_at_25_C_kJ_per_mol": {"ωB97M-V": -121.3, "PBE0-D3(BJ)": -84.1, "r²SCAN-D4": -119.4, "LC-ωPBE-D3(BJ)": -105.8, "ωB97M-V in C-PCM": -132.2}, "energy_without_thermal_terms_by_ωB97M-V_kJ_per_mol": -210.1, "centre": "Sn6", "centre's_charge": 2.08, "centre's_neighbours": [{"atoms": "Sn6–O5", "group": "OH(Sn), which leaves", "length_ang": 2.754, "bond_order": 0.12, "charge": -0.86, "hydrogen_bonds_accepted": 1}, {"atoms": "Sn6–O7", "group": "OH", "length_ang": 2.007, "bond_order": 0.6, "charge": -0.86, "hydrogen_bonds_accepted": 1, "angle_from_the_leaving_atom": 85}, {"atoms": "Sn6–F8", "group": "F", "length_ang": 1.999, "bond_order": 0.47, "charge": -0.67, "hydrogen_bonds_accepted": 0, "angle_from_the_leaving_atom": 139}, {"atoms": "Sn6–F9", "group": "F", "length_ang": 2.034, "bond_order": 0.42, "charge": -0.62, "hydrogen_bonds_accepted": 1, "angle_from_the_leaving_atom": 70}, {"atoms": "Sn6–F10", "group": "F", "length_ang": 1.968, "bond_order": 0.53, "charge": -0.64, "hydrogen_bonds_accepted": 0, "angle_from_the_leaving_atom": 82}, {"atoms": "Sn6–O11", "group": "OH₂", "length_ang": 2.222, "bond_order": 0.33, "charge": -0.7, "hydrogen_bonds_accepted": 0, "angle_from_the_leaving_atom": 59}, {"atoms": "Sn6–O13", "group": "OH₂", "length_ang": 2.233, "bond_order": 0.32, "charge": -0.69, "hydrogen_bonds_accepted": 0, "angle_from_the_leaving_atom": 144}]}, {"point": "the products' complex", "molecules": "SnH₈O₆ + SnH₆O₃F₃⁺", "free_energy_at_25_C_kJ_per_mol": {"ωB97M-V": -174.3, "PBE0-D3(BJ)": -150.1, "r²SCAN-D4": -179.2, "LC-ωPBE-D3(BJ)": -172.8, "ωB97M-V in C-PCM": -184.2}, "energy_without_thermal_terms_by_ωB97M-V_kJ_per_mol": -244.9, "centre": "Sn6", "centre's_charge": 2.13, "centre's_neighbours": [{"atoms": "Sn6–O5", "group": "OH(Sn), which leaves", "length_ang": 4.034, "bond_order": 0, "charge": -0.85, "hydrogen_bonds_accepted": 1}, {"atoms": "Sn6–O7", "group": "OH₂", "length_ang": 2.106, "bond_order": 0.41, "charge": -0.74, "hydrogen_bonds_accepted": 0}, {"atoms": "Sn6–F8", "group": "F", "length_ang": 1.982, "bond_order": 0.5, "charge": -0.66, "hydrogen_bonds_accepted": 0}, {"atoms": "Sn6–F9", "group": "F", "length_ang": 1.981, "bond_order": 0.5, "charge": -0.66, "hydrogen_bonds_accepted": 0}, {"atoms": "Sn6–F10", "group": "F", "length_ang": 1.982, "bond_order": 0.5, "charge": -0.66, "hydrogen_bonds_accepted": 0}, {"atoms": "Sn6–O11", "group": "OH₂", "length_ang": 2.11, "bond_order": 0.41, "charge": -0.73, "hydrogen_bonds_accepted": 0}, {"atoms": "Sn6–O13", "group": "OH₂", "length_ang": 2.102, "bond_order": 0.42, "charge": -0.74, "hydrogen_bonds_accepted": 0}]}], "barrier": {"at_25_C_kJ_per_mol": {"ωB97M-V": 66.5, "PBE0-D3(BJ)": 75.2, "r²SCAN-D4": 68.8, "LC-ωPBE-D3(BJ)": 76.0, "ωB97M-V in C-PCM": 60.6}, "range_over_the_methods_kJ_per_mol": 15.4, "that_range_as_percent_of_ωB97M-V's_barrier": 23, "by_ωB97M-V_it_runs": "from intermediate 1 to saddle 2", "its_parts_by_ωB97M-V_kJ_per_mol": {"energy_in_a_vacuum": -5.8, "the_continuum": 67.2, "zero_point_energy": 2.9, "thermal_enthalpy": -1.2, "minus_T_times_entropy": 3.5}, "the_same_rise_by_the_structures'_B3LYP-D4_kJ_per_mol": 80.0}, "rates": [{"celsius": 25, "barrier_by_ωB97M-V_kJ_per_mol": 66.5, "log10_of_the_rate_per_second_with_1_mol_per_L_of_etchant_with_its_parts_together": {"ωB97M-V": 1.1, "PBE0-D3(BJ)": -0.4, "r²SCAN-D4": 0.7, "LC-ωPBE-D3(BJ)": -0.5, "ωB97M-V in C-PCM": 2.2}}, {"celsius": 80, "barrier_by_ωB97M-V_kJ_per_mol": 67.0, "log10_of_the_rate_per_second_with_1_mol_per_L_of_etchant_with_its_parts_together": {"ωB97M-V": 3.0, "PBE0-D3(BJ)": 1.7, "r²SCAN-D4": 2.6, "LC-ωPBE-D3(BJ)": 1.6, "ωB97M-V in C-PCM": 3.8}}], "net_reaction": {"about": "That bond's reaction with the neutral reagent, between separate molecules in the continuum with no explicit water, each at 1 mol/L but for water, which is pure. Against eight measured equilibria, ωB97M-V's net reactions are 28 kJ/mol (109%) too favourable for the four in which HF replaces a borate's OH, and 6 (47%) off on average for the rest. Against the NBS tables (Wagman et al., J. Phys. Chem. Ref. Data 11, Suppl. 2, 1982), ωB97M-V in SMD hydrates a lone HF 14 kJ/mol (43%) too weakly, and a water 4 kJ/mol (16%) too strongly, which by itself makes the side with HF too high.", "smiles": "F + [OH][Sn]([OH])([OH])[O][Sn]([OH])([F])[F] >> [OH][Sn]([F])([F])[F] + [OH][Sn]([OH])([OH])[OH]", "free_energy_at_25_C_kJ_per_mol": {"ωB97M-V": -24.2, "PBE0-D3(BJ)": -22.0, "r²SCAN-D4": -25.1, "LC-ωPBE-D3(BJ)": -25.0, "CCSD(T)": -17.5, "ωB97M-V in C-PCM": -16.4}, "energy_without_thermal_terms_by_ωB97M-V_kJ_per_mol": 0.2}, "starts_in_the_search": 11607, "doubts": ["Some of these results are doubtful; see the notes after them."], "series": ["M(OH)F₂–OM(OH)₃, in which what changes is the element M", "Sn(OH)F₂–OSn(OH)₃ with each etchant"], "structures_ang": {"the separate cluster": ["O -2.413 0.898 -1.633", "Sn -1.031 -0.276 -0.866", "O -1.092 -1.823 -2.082", "O -1.227 -0.654 1.080", "O 0.736 0.644 -0.894", "Sn 1.937 0.837 0.630", "O 1.206 0.173 2.323", "F 3.650 0.002 0.233", "F 2.520 2.685 0.798", "H -2.528 1.710 -1.109", "H -0.416 -2.485 -1.855", "H -1.660 -1.507 1.259", "H 0.316 -0.203 2.116"], "the reactants' complex": ["O 2.252 1.267 1.683", "Sn 1.409 0.744 -0.269", "O 0.220 2.517 -0.086", "O 0.387 0.349 -2.111", "O -0.162 -0.011 0.885", "Sn -1.580 -1.537 0.527", "O 0.152 -2.819 0.355", "F -1.653 -1.781 2.491", "F -2.844 -3.048 0.323", "F -2.195 2.149 -0.098", "O -3.042 -0.005 0.575", "O -1.456 -1.224 -1.473", "O 2.935 1.760 -1.042", "O 2.065 -1.173 -0.203", "H 2.131 0.610 2.394", "H 0.453 3.236 -0.698", "H 0.030 1.140 -2.551", "H 0.365 -3.355 1.139", "H -0.447 0.591 1.594", "H 2.966 1.663 -2.008", "H -0.823 2.372 -0.112", "H -2.671 0.967 0.288", "H -0.411 -0.307 -1.945", "H -1.427 -2.057 -1.971", "H 3.195 1.515 1.689", "H -3.521 0.093 1.416", "H 2.687 -1.392 -0.916", "H 0.985 -2.264 0.125"], "saddle 1": ["O 0.420 -2.525 0.252", "Sn -0.867 -1.003 -0.529", "O -2.630 -2.173 0.039", "O -2.106 0.685 -1.045", "O 0.795 0.159 -1.083", "Sn 1.395 2.090 -0.449", "O 2.123 1.227 1.183", "F 1.877 3.937 0.129", "F 2.703 2.116 -1.915", "F -0.953 2.115 1.957", "O -0.426 2.634 -1.068", "O -0.983 -0.252 1.336", "O 2.284 -1.449 1.590", "O -1.113 -1.931 -2.266", "H 0.781 -3.142 -0.408", "H -3.173 -1.811 0.763", "H -1.548 1.540 -1.082", "H 2.588 1.855 1.761", "H 1.540 -0.386 -1.394", "H 2.176 -1.601 2.542", "H -3.239 -2.442 -0.672", "H -2.563 0.598 -1.900", "H -0.972 1.158 1.678", "H -0.375 -0.695 1.952", "H 2.229 -0.465 1.468", "H -0.694 3.501 -0.720", "H -0.480 -1.605 -2.927", "H 1.211 -2.133 0.805"], "intermediate 1": ["O -0.488 1.165 -3.206", "Sn 0.088 0.499 -1.423", "O 2.003 1.563 -1.633", "O 0.935 -1.308 -1.765", "O 0.748 0.253 0.542", "Sn 0.468 -1.276 1.984", "O -1.397 -1.602 1.246", "F 0.340 -2.767 3.287", "F 2.336 -0.940 2.564", "F -0.230 0.150 3.213", "O 1.211 -2.618 0.447", "O -0.668 2.333 -0.611", "O -1.516 2.167 1.810", "O -1.775 -0.425 -0.927", "H -0.256 0.534 -3.907", "H 2.233 1.818 -2.546", "H 0.529 -1.783 -2.508", "H -1.614 -2.548 1.202", "H 1.123 1.062 0.930", "H -2.462 1.960 1.859", "H 2.783 1.113 -1.262", "H 2.126 -2.928 0.563", "H -1.320 2.802 -1.160", "H -1.038 2.268 0.348", "H -1.068 1.455 2.318", "H 1.146 -2.191 -0.482", "H -2.531 0.185 -0.866", "H -1.705 -0.943 -0.018"], "saddle 2": ["O 1.151 0.590 3.278", "Sn -0.307 0.709 1.901", "O -0.622 -1.455 1.808", "O -1.740 0.899 0.283", "O 1.005 0.476 0.373", "Sn 0.708 -0.951 -1.963", "O -1.257 -0.607 -1.737", "F 0.781 -0.650 -3.938", "F 0.546 -2.190 -0.358", "F 2.662 -1.100 -1.787", "O 0.982 1.254 -2.010", "O -1.920 1.021 3.045", "O 0.511 -3.003 -2.823", "O -0.032 2.905 1.646", "H 0.802 0.710 4.176", "H -0.218 -1.827 0.969", "H -1.618 -0.160 -2.521", "H -0.837 3.447 1.739", "H 1.892 0.263 0.708", "H -1.549 -1.749 1.841", "H 0.924 -3.136 -3.694", "H 1.102 1.424 -1.037", "H -2.667 0.795 0.558", "H 1.781 1.566 -2.470", "H 0.805 -3.733 -2.251", "H -1.678 1.042 3.986", "H 0.379 3.169 0.803", "H -1.586 0.293 -0.527"], "the products' complex": ["O 0.097 -1.505 -1.071", "Sn -1.004 0.207 -1.273", "O -0.266 0.499 -3.373", "O -1.988 2.201 -1.573", "O 0.591 1.355 -0.747", "Sn 1.655 -0.712 2.551", "O -0.436 -0.918 2.412", "F 1.467 0.285 4.253", "F 1.692 -2.466 3.470", "F 3.630 -0.550 2.557", "O 1.485 1.145 1.562", "O -2.580 -0.571 -2.233", "O 1.820 -1.654 0.679", "O -1.745 0.186 0.631", "H -0.423 -2.320 -1.159", "H -0.730 -0.034 -4.043", "H -1.385 2.948 -1.738", "H -0.985 -0.424 1.636", "H 1.330 1.332 -1.377", "H 0.686 0.347 -3.516", "H 1.046 -1.584 -0.069", "H 1.096 1.209 0.578", "H -3.309 -0.722 -1.610", "H 1.098 1.865 2.090", "H 2.682 -1.552 0.240", "H -2.658 2.224 -2.280", "H -0.764 -1.832 2.479", "H -2.102 1.040 0.924"]}, "notes_on_the_results": {"doubts": ["For saddle 1: the surface is so flat that the vibrations don't confirm it as a saddle."]}, "run_times": ["search by a learned potential (OrbMol-v2) plus a model of solvation (28 atoms): 856 s on 32 vCPUs (AMD EPYC).", "convergence of saddles, with the descents to their ends, by B3LYP-D4 in C-PCM water, in PySCF, 4 runs (28 atoms): 668 to 1,828 s each on 16 vCPUs (AMD EPYC, Intel Xeon).", "relaxation of the lowest candidates by B3LYP-D4 in C-PCM water, in PySCF, 5 runs (28 atoms): 142 to 796 s each on 16 vCPUs (AMD EPYC, Intel Xeon).", "search by a learned potential (OrbMol-v2) plus a model of solvation, 5 runs (13 to 28 atoms): 67 to 1,777 s each on 16 vCPUs (AMD EPYC, Intel Xeon).", "vibrations by B3LYP-D4 in C-PCM water, in PySCF, 6 runs (28 atoms): 775 to 1,315 s each on 32 vCPUs (AMD EPYC, Intel Xeon).", "def2-TZVPD single points in PySCF, in four functionals in SMD water, and in ωB97M-V also in C-PCM and a vacuum, 9 runs (28 atoms): 780 to 1,159 s each on 8 vCPUs (AMD EPYC, Intel Xeon).", "relaxation of the lowest candidates by B3LYP-D4 in C-PCM water, in PySCF (13 atoms): 306 s on 8 vCPUs (AMD EPYC).", "vibrations by B3LYP-D4 in C-PCM water, in PySCF (13 atoms): 202 s on 16 vCPUs (AMD EPYC).", "relaxation of the lowest candidates by B3LYP-D4 in C-PCM water, in PySCF, 8 runs (2 to 15 atoms): 12 to 165 s each on 4 vCPUs (AMD EPYC, Intel Xeon).", "vibrations by B3LYP-D4 in C-PCM water, in PySCF, 4 runs (2 to 15 atoms): 7 to 311 s each on 4 vCPUs (AMD EPYC, Intel Xeon).", "search by a learned potential (OrbMol-v2) plus a model of solvation, 3 runs (2 to 9 atoms): 11 to 143 s each on 4 vCPUs (AMD EPYC).", "def2-TZVPD single points in PySCF, in four functionals in SMD water, and in ωB97M-V also in C-PCM and a vacuum, 5 runs (2 to 15 atoms): 11 to 385 s each on 4 vCPUs (AMD EPYC, Intel Xeon)."]}